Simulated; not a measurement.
{"formula": "CaLaPd10", "space_group": "Pmmm", "property": "optical response and colour of a metal", "method": {"name": "r²SCAN", "program": "dft", "known_error": "In our tests on 21 metals, its reflectance near 633 nm missed the measured one by 4 percentage points in the median, but by 19 to 28 in copper, TiN and AuAl₂, and in an earlier test by 38 in VN."}, "notes": ["The spectrum is that of independent particles, without local fields or spin–orbit coupling. The free electrons' damping isn't calculated, but taken as 0.1 eV. The transitions between bands are smeared by 0.1 eV, and their lifetimes, which would smooth peaks and dips, are left out.", "A reflectance is a flat surface's at normal incidence, and the colour is that of its mirror reflection in daylight. They and ε are means over polarisations. The film is free-standing and has that mean ε, and the sunlight is AM1.5G. The sphere is far smaller than the wavelength, and a value for a range is a mean over photon energy.", "r²SCAN misplaces the f levels of La, so the transitions from or to them are unreliable.", "The lowest plasmon is taken as the first energy at which ε₁ rises through zero with an ε₂ under 2, or under 5 if that zero is sharp. The strongest peak of energy loss can lie far higher."], "structure": {"cell": {"a": 4.445, "b": 5.326, "c": 9.21}, "sites": [["Ca", "1a", 0, 0, 0], ["La", "1g", 0, 0.5, 0.5], ["Pd", "1d", 0.5, 0, 0.5], ["Pd", "1f", 0.5, 0.5, 0], ["Pd", "2q", 0, 0, 0.3319], ["Pd", "2r", 0, 0.5, 0.1658], ["Pd", "4v", 0.5, 0.2504, 0.2498]], "relaxed_in": "r²SCAN", "starting_structure": "a calculated one from the Alexandria database"}, "values": {"unscreened_plasma_energy_of_free_electrons_eV": 4.23, "least_unscreened_plasma_energy_over_polarisations_eV": 3.56, "polarisation_of_plasmon_and_onset": "along a", "lowest_plasmon_eV": 7.78, "interband_onset_eV": null, "reflectance_percent": {"450 nm": 54, "550 nm": 60, "633 nm": 62, "650 nm": 61}, "permittivity_at_633_nm": {"ε1": -7.1, "ε2": 21}, "interband_ε2": {"0.5 eV": 43, "0.75 eV": 34, "1 eV": 39, "1.25 eV": 40, "1.5 eV": 27, "2 eV": 20, "3 eV": 12, "5 eV": 6.1}, "plasmonic_quality_−ε1/ε2_at_633_nm": 0.34, "colour_CIELAB": {"L*": 82, "a*": -1, "b*": 5, "C*": 5}, "sunlight_absorbed_by_an_opaque_piece_percent": 37, "daylight_through_a_10_nm_film_percent": 24, "width_of_hyperbolic_range_eV": 0.0, "absorption_of_a_small_sphere_in_water_um2_per_um3": {"400 to 700 nm": 17, "700 to 1350 nm": 4.6}, "mean_interband_ε2_from_800_to_2500_nm": 36}, "ground_state": {"method": "r²SCAN", "program": "dft", "energy_above_hull_meV_per_atom": 3, "magnetic_order": "none"}, "notes_on_the_results": {"notes": ["The free electrons' plasma energy is 4.23 eV (5.0 along a, 4.0 along b and 3.6 along c). The plasmon is given for light polarised along a, where the crystal conducts best. That polarisation's ε₁ first rises through zero at 0.97 eV, but with an ε₂ of 34 that is too damped to count as a plasmon. The lowest zero that is sharp, or has little loss, is the plasmon at 7.78 eV. By axis, the lowest plasmons are: 7.78 eV (a zero at 0.97 eV is too damped) along a, none under 8 eV (a zero at 0.74 eV is too damped) along b and none under 8 eV along c.", "For light polarised along a, the ε₂ of the transitions between bands is already over 1 at 0.3 eV, the lowest energy that is looked at, so no onset is given. A clear window, in which it stays under 1 just above the plasmon, is looked for only where the plasmon lies under 5 eV.", "At 633 nm, by axis, ε is −13 + 21i along a, −3.8 + 21i along b and −4.3 + 21i along c. Depending on the polarisation, it reflects 69% along a, 58% along b and 59% along c, a contrast of 10 points by the unrounded values.", "The absorption of a small sphere of it in water has no strong, clear peak between 0.5 and 5 eV, but rises to 82 μm² per μm³ by 5 eV. The sphere's plasmon needs ε₁ near −3.5 and a small ε₂.", "From 7.79 eV to 8 eV, the highest that is looked at, ε₁ is negative for one polarisation and positive for another, and that is the widest of several such stretches. But to count as hyperbolic it has to be larger in size than ε₂ in both, and no such range is 0.05 eV wide. Within that stretch it comes nearest at 7.99 eV, where ε is 0.23 + 1.5i along a, −1.0 + 2.0i along b and −0.98 + 1.9i along c."]}, "run_times": {"this_property": ["r²SCAN single point with independent-particle optics (12 atoms, 280 k-points, 140-point k-mesh for the optics, 233 bands, k·p interpolation between the k-points): 3.3 min on 4 vCPUs (AMD EPYC)."]}}